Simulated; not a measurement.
{"formula": "BaFe2(P2O7)F2", "space_group": "Pmmn", "property": "shifts of the vibrations at Γ with pressure", "method": {"name": "harmonic modes at Γ, from force constants by displacements in r²SCAN+U, in cells with 2% less and more volume, with the shape and atoms relaxed, in the same magnetic order", "program": "The DFT code, with our own scripts for the modes and their slopes", "known_error": "We haven't tested a magnet's slopes against measurement, but in 14 insulators without moments, half of 62 measured slopes, all under 10 cm⁻¹ per GPa, were met within 0.4."}, "notes": ["A Grüneisen parameter is −d ln ν/d ln V, and a slope is that times the frequency over the bulk modulus, both at zero pressure and 0 K.", "In our tests, two codes' Grüneisen parameters differed by up to 0.15 for lines above 170 cm⁻¹, and mostly by up to 0.4 for those from 90 to 150, and none under 90 was compared. For a line near 90 cm⁻¹ that pressure softens fast, they were −5.9 and −4.4.", "Polar modes are taken at their transverse frequencies.", "The remaining notes are on the crystal's structure and ground state.", "In our tests on oxides, the gap in r²SCAN with a U missed measured ones by 0.5 eV on average, and was about as often too wide as too narrow.", "r²SCAN+U can choose the wrong magnetic order, or give one to a crystal that really has none."], "values": {"highest_mode_slope_cm-1_per_GPa": 5.7, "highest_mode_gruneisen_parameter": 0.41, "least_gruneisen_parameter_of_modes_from_50_cm-1": -0.38, "modes": [{"frequency_cm-1": 57, "symmetry": "Ag", "allowed_in": "Raman", "gruneisen_parameter": 3.5, "slope_cm-1_per_GPa": 2.5, "kinetic_energy_and_motion": "Ba 99%"}, {"frequency_cm-1": 63, "symmetry": "B2u", "allowed_in": "infrared", "gruneisen_parameter": 0.5, "slope_cm-1_per_GPa": 0.4, "kinetic_energy_and_motion": "O 43%, Fe 30%, P 17%; turns P₂O₇ groups"}, {"frequency_cm-1": 69, "symmetry": "B1u", "allowed_in": "infrared", "gruneisen_parameter": 3.9, "slope_cm-1_per_GPa": 3.3, "kinetic_energy_and_motion": "Ba 69%"}, {"frequency_cm-1": 83, "symmetry": "B2g", "allowed_in": "Raman", "gruneisen_parameter": 1.3, "slope_cm-1_per_GPa": 1.3, "kinetic_energy_and_motion": "Ba 78%"}, {"frequency_cm-1": 89, "symmetry": "B3u", "allowed_in": "infrared", "gruneisen_parameter": 0.9, "slope_cm-1_per_GPa": 0.9, "kinetic_energy_and_motion": "Fe 33%, O 32%, Ba 30%"}, {"frequency_cm-1": 91, "symmetry": "Au", "allowed_in": "neither Raman nor infrared", "gruneisen_parameter": 1.0, "slope_cm-1_per_GPa": 1.1, "kinetic_energy_and_motion": "Fe 70%, O 16%"}, {"frequency_cm-1": 103, "symmetry": "B3g", "allowed_in": "Raman", "gruneisen_parameter": 1.7, "slope_cm-1_per_GPa": 2.1, "kinetic_energy_and_motion": "Ba 93%"}, {"frequency_cm-1": 108, "symmetry": "B2u", "allowed_in": "infrared", "gruneisen_parameter": 2.5, "slope_cm-1_per_GPa": 3.4, "kinetic_energy_and_motion": "Ba 59%, O 17%"}, {"frequency_cm-1": 112, "symmetry": "B3g", "allowed_in": "Raman", "gruneisen_parameter": 1.0, "slope_cm-1_per_GPa": 1.4, "kinetic_energy_and_motion": "O 61%, F 22%; turns P₂O₇ groups"}, {"frequency_cm-1": 114, "symmetry": "B3u", "allowed_in": "infrared", "gruneisen_parameter": 0.8, "slope_cm-1_per_GPa": 1.1, "kinetic_energy_and_motion": "Fe 83%"}, {"frequency_cm-1": 119, "symmetry": "Au", "allowed_in": "neither Raman nor infrared", "gruneisen_parameter": 0.8, "slope_cm-1_per_GPa": 1.2, "kinetic_energy_and_motion": "Fe 79%, F 16%"}, {"frequency_cm-1": 134, "symmetry": "Ag", "allowed_in": "Raman", "gruneisen_parameter": 1.4, "slope_cm-1_per_GPa": 2.3, "kinetic_energy_and_motion": "O 65%, P 20%; shifts P₂O₇ groups"}, {"frequency_cm-1": 146, "symmetry": "B1u", "allowed_in": "infrared", "gruneisen_parameter": 1.0, "slope_cm-1_per_GPa": 1.8, "kinetic_energy_and_motion": "Fe 56%, F 27%"}, {"frequency_cm-1": 151, "symmetry": "B3u", "allowed_in": "infrared", "gruneisen_parameter": 1.1, "slope_cm-1_per_GPa": 1.9, "kinetic_energy_and_motion": "Fe 49%, O 22%"}, {"frequency_cm-1": 156, "symmetry": "B2g", "allowed_in": "Raman", "gruneisen_parameter": 1.5, "slope_cm-1_per_GPa": 2.9, "kinetic_energy_and_motion": "O 74%"}, {"frequency_cm-1": 160, "symmetry": "B2u", "allowed_in": "infrared", "gruneisen_parameter": 1.3, "slope_cm-1_per_GPa": 2.4, "kinetic_energy_and_motion": "F 87%"}, {"frequency_cm-1": 163, "symmetry": "B3g", "allowed_in": "Raman", "gruneisen_parameter": 0.9, "slope_cm-1_per_GPa": 1.8, "kinetic_energy_and_motion": "O 49%, F 30%, P 20%"}, {"frequency_cm-1": 176, "symmetry": "B1g", "allowed_in": "Raman", "gruneisen_parameter": 0.27, "slope_cm-1_per_GPa": 0.6, "kinetic_energy_and_motion": "F 53%, O 47%"}, {"frequency_cm-1": 182, "symmetry": "B3g", "allowed_in": "Raman", "gruneisen_parameter": 1.29, "slope_cm-1_per_GPa": 2.9, "kinetic_energy_and_motion": "F 60%, O 22%, P 17%"}, {"frequency_cm-1": 182, "symmetry": "B2g", "allowed_in": "Raman", "gruneisen_parameter": 0.53, "slope_cm-1_per_GPa": 1.2, "kinetic_energy_and_motion": "F 68%, O 32%"}, {"frequency_cm-1": 183, "symmetry": "Ag", "allowed_in": "Raman", "gruneisen_parameter": 1.58, "slope_cm-1_per_GPa": 3.5, "kinetic_energy_and_motion": "F 85%"}, {"frequency_cm-1": 185, "symmetry": "Au", "allowed_in": "neither Raman nor infrared", "gruneisen_parameter": 0.16, "slope_cm-1_per_GPa": 0.4, "kinetic_energy_and_motion": "F 58%, Fe 32%"}, {"frequency_cm-1": 192, "symmetry": "B1g", "allowed_in": "Raman", "gruneisen_parameter": -0.38, "slope_cm-1_per_GPa": -0.9, "kinetic_energy_and_motion": "O 59%, F 35%; bends P₂O₇ groups"}, {"frequency_cm-1": 194, "symmetry": "B2u", "allowed_in": "infrared", "gruneisen_parameter": -0.04, "slope_cm-1_per_GPa": -0.1, "kinetic_energy_and_motion": "Fe 72%, O 19%"}, {"frequency_cm-1": 194, "symmetry": "B3u", "allowed_in": "infrared", "gruneisen_parameter": 0.16, "slope_cm-1_per_GPa": 0.4, "kinetic_energy_and_motion": "F 74%, Fe 23%"}, {"frequency_cm-1": 199, "symmetry": "B1u", "allowed_in": "infrared", "gruneisen_parameter": 1.11, "slope_cm-1_per_GPa": 2.7, "kinetic_energy_and_motion": "F 61%, O 19%"}, {"frequency_cm-1": 199, "symmetry": "Au", "allowed_in": "neither Raman nor infrared", "gruneisen_parameter": 0.86, "slope_cm-1_per_GPa": 2.1, "kinetic_energy_and_motion": "Fe 75%"}, {"frequency_cm-1": 201, "symmetry": "Au", "allowed_in": "neither Raman nor infrared", "gruneisen_parameter": -0.32, "slope_cm-1_per_GPa": -0.8, "kinetic_energy_and_motion": "O 78%; bends P₂O₇ groups"}, {"frequency_cm-1": 207, "symmetry": "B3u", "allowed_in": "infrared", "gruneisen_parameter": 1.1, "slope_cm-1_per_GPa": 2.8, "kinetic_energy_and_motion": "O 62%, Fe 22%"}, {"frequency_cm-1": 211, "symmetry": "B1u", "allowed_in": "infrared", "gruneisen_parameter": 0.67, "slope_cm-1_per_GPa": 1.7, "kinetic_energy_and_motion": "O 44%, Fe 41%"}, {"frequency_cm-1": 232, "symmetry": "B1g", "allowed_in": "Raman", "gruneisen_parameter": 1.7, "slope_cm-1_per_GPa": 4.8, "kinetic_energy_and_motion": "O 67%, P 23%; turns P₂O₇ groups"}, {"frequency_cm-1": 236, "symmetry": "B2u", "allowed_in": "infrared", "gruneisen_parameter": 1.59, "slope_cm-1_per_GPa": 4.6, "kinetic_energy_and_motion": "Fe 67%, O 24%"}, {"frequency_cm-1": 236, "symmetry": "B2g", "allowed_in": "Raman", "gruneisen_parameter": 2.41, "slope_cm-1_per_GPa": 6.9, "kinetic_energy_and_motion": "O 70%, P 19%"}, {"frequency_cm-1": 247, "symmetry": "Ag", "allowed_in": "Raman", "gruneisen_parameter": 2.24, "slope_cm-1_per_GPa": 6.7, "kinetic_energy_and_motion": "O 61%, F 24%, P 15%; bends P₂O₇ groups"}, {"frequency_cm-1": 249, "symmetry": "B1u", "allowed_in": "infrared", "gruneisen_parameter": 1.74, "slope_cm-1_per_GPa": 5.3, "kinetic_energy_and_motion": "Fe 85%"}, {"frequency_cm-1": 264, "symmetry": "B2u", "allowed_in": "infrared", "gruneisen_parameter": 1.81, "slope_cm-1_per_GPa": 5.8, "kinetic_energy_and_motion": "F 69%, Fe 26%"}, {"frequency_cm-1": 264, "symmetry": "Au", "allowed_in": "neither Raman nor infrared", "gruneisen_parameter": 1.89, "slope_cm-1_per_GPa": 6.1, "kinetic_energy_and_motion": "O 63%, Fe 21%; turns P₂O₇ groups"}, {"frequency_cm-1": 266, "symmetry": "B2g", "allowed_in": "Raman", "gruneisen_parameter": 0.16, "slope_cm-1_per_GPa": 0.5, "kinetic_energy_and_motion": "O 76%, F 18%"}, {"frequency_cm-1": 268, "symmetry": "B3g", "allowed_in": "Raman", "gruneisen_parameter": 2.08, "slope_cm-1_per_GPa": 6.8, "kinetic_energy_and_motion": "F 83%"}, {"frequency_cm-1": 270, "symmetry": "B3u", "allowed_in": "infrared", "gruneisen_parameter": 1.71, "slope_cm-1_per_GPa": 5.6, "kinetic_energy_and_motion": "O 69%, Fe 19%"}, {"frequency_cm-1": 277, "symmetry": "B2u", "allowed_in": "infrared", "gruneisen_parameter": 0.93, "slope_cm-1_per_GPa": 3.1, "kinetic_energy_and_motion": "Fe 49%, O 26%, F 18%"}, {"frequency_cm-1": 279, "symmetry": "Ag", "allowed_in": "Raman", "gruneisen_parameter": 1.78, "slope_cm-1_per_GPa": 6.1, "kinetic_energy_and_motion": "F 69%, O 28%"}, {"frequency_cm-1": 286, "symmetry": "B1u", "allowed_in": "infrared", "gruneisen_parameter": 1.87, "slope_cm-1_per_GPa": 6.5, "kinetic_energy_and_motion": "F 69%, Fe 16%"}, {"frequency_cm-1": 293, "symmetry": "B3u", "allowed_in": "infrared", "gruneisen_parameter": 1.5, "slope_cm-1_per_GPa": 5.4, "kinetic_energy_and_motion": "O 59%, Fe 39%"}, {"frequency_cm-1": 329, "symmetry": "B1u", "allowed_in": "infrared", "gruneisen_parameter": 1.01, "slope_cm-1_per_GPa": 4.0, "kinetic_energy_and_motion": "O 66%, F 15%; bends P₂O₇ groups"}, {"frequency_cm-1": 350, "symmetry": "Ag", "allowed_in": "Raman", "gruneisen_parameter": 0.41, "slope_cm-1_per_GPa": 1.8, "kinetic_energy_and_motion": "O 82%; bends P₂O₇ groups"}, {"frequency_cm-1": 370, "symmetry": "B1u", "allowed_in": "infrared", "gruneisen_parameter": 0.6, "slope_cm-1_per_GPa": 2.7, "kinetic_energy_and_motion": "O 49%, Fe 32%; bends P₂O₇ groups"}, {"frequency_cm-1": 397, "symmetry": "B3g", "allowed_in": "Raman", "gruneisen_parameter": 0.66, "slope_cm-1_per_GPa": 3.2, "kinetic_energy_and_motion": "O 80%, P 20%; bends P₂O₇ groups"}, {"frequency_cm-1": 423, "symmetry": "B2u", "allowed_in": "infrared", "gruneisen_parameter": 0.85, "slope_cm-1_per_GPa": 4.4, "kinetic_energy_and_motion": "O 70%, P 16%; bends P₂O₇ groups"}, {"frequency_cm-1": 433, "symmetry": "Au", "allowed_in": "neither Raman nor infrared", "gruneisen_parameter": 1.43, "slope_cm-1_per_GPa": 7.5, "kinetic_energy_and_motion": "O 87%; bends P₂O₇ groups"}, {"frequency_cm-1": 453, "symmetry": "B1g", "allowed_in": "Raman", "gruneisen_parameter": 1.09, "slope_cm-1_per_GPa": 6.0, "kinetic_energy_and_motion": "O 89%; bends P₂O₇ groups"}, {"frequency_cm-1": 467, "symmetry": "B3u", "allowed_in": "infrared", "gruneisen_parameter": 1.05, "slope_cm-1_per_GPa": 6.0, "kinetic_energy_and_motion": "O 95%; bends P₂O₇ groups"}, {"frequency_cm-1": 494, "symmetry": "B3g", "allowed_in": "Raman", "gruneisen_parameter": 0.06, "slope_cm-1_per_GPa": 0.3, "kinetic_energy_and_motion": "O 71%, P 29%; bends P₂O₇ groups"}, {"frequency_cm-1": 494, "symmetry": "B2g", "allowed_in": "Raman", "gruneisen_parameter": 1.02, "slope_cm-1_per_GPa": 6.2, "kinetic_energy_and_motion": "O 98%; bends P₂O₇ groups"}, {"frequency_cm-1": 497, "symmetry": "Ag", "allowed_in": "Raman", "gruneisen_parameter": 0.45, "slope_cm-1_per_GPa": 2.7, "kinetic_energy_and_motion": "O 86%; bends P₂O₇ groups"}, {"frequency_cm-1": 497, "symmetry": "B2u", "allowed_in": "infrared", "gruneisen_parameter": 0.28, "slope_cm-1_per_GPa": 1.7, "kinetic_energy_and_motion": "O 62%, P 33%; bends P₂O₇ groups"}, {"frequency_cm-1": 502, "symmetry": "B1u", "allowed_in": "infrared", "gruneisen_parameter": 0.44, "slope_cm-1_per_GPa": 2.7, "kinetic_energy_and_motion": "O 81%, P 16%; bends P₂O₇ groups"}, {"frequency_cm-1": 539, "symmetry": "B2u", "allowed_in": "infrared", "gruneisen_parameter": 0.21, "slope_cm-1_per_GPa": 1.4, "kinetic_energy_and_motion": "O 65%, P 33%; bends P₂O₇ groups"}, {"frequency_cm-1": 560, "symmetry": "B1g", "allowed_in": "Raman", "gruneisen_parameter": 0.29, "slope_cm-1_per_GPa": 2.0, "kinetic_energy_and_motion": "O 81%, P 19%; bends P₂O₇ groups"}, {"frequency_cm-1": 573, "symmetry": "B3g", "allowed_in": "Raman", "gruneisen_parameter": 0.26, "slope_cm-1_per_GPa": 1.8, "kinetic_energy_and_motion": "O 74%, P 24%; bends P₂O₇ groups"}, {"frequency_cm-1": 574, "symmetry": "Au", "allowed_in": "neither Raman nor infrared", "gruneisen_parameter": 0.38, "slope_cm-1_per_GPa": 2.6, "kinetic_energy_and_motion": "O 71%, P 24%; bends P₂O₇ groups"}, {"frequency_cm-1": 596, "symmetry": "Ag", "allowed_in": "Raman", "gruneisen_parameter": 0.61, "slope_cm-1_per_GPa": 4.4, "kinetic_energy_and_motion": "O 82%, P 18%; bends P₂O₇ groups"}, {"frequency_cm-1": 601, "symmetry": "B2g", "allowed_in": "Raman", "gruneisen_parameter": 0.32, "slope_cm-1_per_GPa": 2.3, "kinetic_energy_and_motion": "O 80%, P 19%; bends P₂O₇ groups"}, {"frequency_cm-1": 610, "symmetry": "B1u", "allowed_in": "infrared", "gruneisen_parameter": 0.74, "slope_cm-1_per_GPa": 5.5, "kinetic_energy_and_motion": "O 81%; bends P₂O₇ groups"}, {"frequency_cm-1": 614, "symmetry": "B3u", "allowed_in": "infrared", "gruneisen_parameter": 0.44, "slope_cm-1_per_GPa": 3.3, "kinetic_energy_and_motion": "O 75%, P 20%; bends P₂O₇ groups"}, {"frequency_cm-1": 725, "symmetry": "Ag", "allowed_in": "Raman", "gruneisen_parameter": 0.65, "slope_cm-1_per_GPa": 5.7, "kinetic_energy_and_motion": "P 52%, O 48%; stretches P–O symmetrically"}, {"frequency_cm-1": 730, "symmetry": "B1u", "allowed_in": "infrared", "gruneisen_parameter": 0.63, "slope_cm-1_per_GPa": 5.6, "kinetic_energy_and_motion": "P 52%, O 48%; stretches P–O symmetrically"}, {"frequency_cm-1": 929, "symmetry": "B2u", "allowed_in": "infrared", "gruneisen_parameter": 0.42, "slope_cm-1_per_GPa": 4.8, "kinetic_energy_and_motion": "O 79%, P 21%; stretches P–O"}, {"frequency_cm-1": 1001, "symmetry": "B3g", "allowed_in": "Raman", "gruneisen_parameter": 0.36, "slope_cm-1_per_GPa": 4.4, "kinetic_energy_and_motion": "O 76%, P 24%; stretches P–O"}, {"frequency_cm-1": 1017, "symmetry": "B2u", "allowed_in": "infrared", "gruneisen_parameter": 0.25, "slope_cm-1_per_GPa": 3.1, "kinetic_energy_and_motion": "O 99%; stretches P–O"}, {"frequency_cm-1": 1018, "symmetry": "B3g", "allowed_in": "Raman", "gruneisen_parameter": 0.19, "slope_cm-1_per_GPa": 2.3, "kinetic_energy_and_motion": "O 98%; stretches P–O"}, {"frequency_cm-1": 1059, "symmetry": "B1u", "allowed_in": "infrared", "gruneisen_parameter": 0.4, "slope_cm-1_per_GPa": 5.2, "kinetic_energy_and_motion": "O 81%, P 19%; stretches P–O symmetrically"}, {"frequency_cm-1": 1059, "symmetry": "Ag", "allowed_in": "Raman", "gruneisen_parameter": 0.4, "slope_cm-1_per_GPa": 5.2, "kinetic_energy_and_motion": "O 81%, P 19%; stretches P–O symmetrically"}, {"frequency_cm-1": 1099, "symmetry": "B3g", "allowed_in": "Raman", "gruneisen_parameter": 0.44, "slope_cm-1_per_GPa": 5.9, "kinetic_energy_and_motion": "O 58%, P 42%; stretches P–O antisymmetrically"}, {"frequency_cm-1": 1103, "symmetry": "Ag", "allowed_in": "Raman", "gruneisen_parameter": 0.45, "slope_cm-1_per_GPa": 6.1, "kinetic_energy_and_motion": "O 57%, P 43%; stretches P–O antisymmetrically"}, {"frequency_cm-1": 1112, "symmetry": "Au", "allowed_in": "neither Raman nor infrared", "gruneisen_parameter": 0.41, "slope_cm-1_per_GPa": 5.6, "kinetic_energy_and_motion": "O 58%, P 42%; stretches P–O antisymmetrically"}, {"frequency_cm-1": 1117, "symmetry": "B2u", "allowed_in": "infrared", "gruneisen_parameter": 0.43, "slope_cm-1_per_GPa": 5.9, "kinetic_energy_and_motion": "O 59%, P 41%; stretches P–O antisymmetrically"}, {"frequency_cm-1": 1118, "symmetry": "B3u", "allowed_in": "infrared", "gruneisen_parameter": 0.42, "slope_cm-1_per_GPa": 5.7, "kinetic_energy_and_motion": "O 57%, P 43%; stretches P–O antisymmetrically"}, {"frequency_cm-1": 1134, "symmetry": "B1g", "allowed_in": "Raman", "gruneisen_parameter": 0.4, "slope_cm-1_per_GPa": 5.5, "kinetic_energy_and_motion": "O 57%, P 43%; stretches P–O antisymmetrically"}, {"frequency_cm-1": 1134, "symmetry": "B1u", "allowed_in": "infrared", "gruneisen_parameter": 0.47, "slope_cm-1_per_GPa": 6.5, "kinetic_energy_and_motion": "O 57%, P 43%; stretches P–O antisymmetrically"}, {"frequency_cm-1": 1142, "symmetry": "B2g", "allowed_in": "Raman", "gruneisen_parameter": 0.41, "slope_cm-1_per_GPa": 5.7, "kinetic_energy_and_motion": "O 56%, P 43%; stretches P–O antisymmetrically"}], "bulk_modulus_GPa": 82, "percent_change_of_axes_for_1_percent_of_volume": {"a": 0.1, "b": 0.39, "c": 0.5}}, "structure": {"origin_choice": 2, "cell": {"a": 6.888, "b": 11.848, "c": 4.595}, "sites": [["Ba", "2a", 0.25, 0.25, 0.3913], ["Fe", "4c", 0, 0, 0], ["P", "4e", 0.25, 0.6257, 0.5134], ["O", "2b", 0.25, 0.75, 0.3702], ["O", "4e", 0.25, 0.5476, 0.2521], ["O", "8g", 0.0657, 0.6167, 0.6925], ["F", "4e", 0.25, 0.1135, 0.8688]], "relaxed_in": "r²SCAN+U (U = 2.5 eV on Fe)", "starting_structure": "a measured one from the Crystallography Open Database"}, "ground_state": {"method": "r²SCAN+U", "program": "dft", "energy_above_hull_meV_per_atom": 0, "magnetic_order": "antiferromagnetic"}, "notes_on_the_results": {"notes": ["A separate calculation of its harmonic spectrum, by frozen waves, found no imaginary mode at its own wavevectors."]}, "run_times": {"this_property": ["r²SCAN+U relaxation in a fixed cell, 6 runs (56 atoms, 48 k-points, spin-polarised): from 66 s (4 steps) to 2.0 min (6 steps) on 16 vCPUs (AMD EPYC), summing to 9.4 min.", "r²SCAN+U finite-difference Γ-point phonons with their ground state, 3 runs (56 atoms, 18 k-points, spin-polarised): 24 to 26 min each on 16 vCPUs (Intel Xeon), summing to 75 min.", "Together these used 23 vCPU-hours."]}}